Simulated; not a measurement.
{"film": "amorphous In–Ga oxide (In:Ga = 2:1)", "defect": "one H in an oxygen vacancy", "series": "Single H atoms in oxygen vacancies in amorphous In–Ga oxide (In:Ga = 2:1), from site to site", "method": "Plane-wave PAW DFT in our DFT code, at the one k-point (¼, ¼, ¼) and at the film's own fixed lattice. r²SCAN found the structures, with the middle of a smooth cutoff at 330 eV in the searches and then at 540 eV. HSE06, DD-PBE0 and HISS are single points at those structures, at 510 eV. DD-PBE0 has 1/ε∞ = 0.259 of exact exchange, by the film's calculated ε∞, and HISS is a double range-separated hybrid. An even number of electrons was relaxed without spin, and then tested for a lower magnetic state in r²SCAN, but in the hybrids only at saddles with a narrow gap. \"HSE06, relaxed\" is no single point, but has each structure converged again in HSE06. At each charge DFT relaxed starting structures about the site, and for a full shell that stayed there a learned potential proposed more. The lowest form at the site was taken, which needn't be the lowest in the cell. Where hops were searched, it then settled, step by step, into any lower minimum that it reaches with its electrons kept, either over less than 0.2 eV or, if that minimum is no hop away, by a way no higher than its lowest hop. Values are for the settled form unless they say otherwise. Only forms with the H on metal were searched, and a hydroxyl beside trapped electrons may lie lower. Further electrons count as the defect's if a metal within 4.2 Å of the H has a good share of them, so their trap may be a new bond beside it. Some starts at −1 moved metals or an O by 1 to 3 Å to make room for one, and how fast such a form arises is unknown. The learned potential followed up only the first round of those starts, and only where that gave a new or lower form. A formation energy has the Fermi level at the conduction edge, counts O from ½O₂ and H from ½H₂ at rest, and has Kumagai and Oba's correction for a charge's images. A level (q/q′) is the Fermi level at which those charges tie. Levels are counted from the same method's conduction edge in the perfect cell, with its atoms at rest, so a negative one is in the gap and a positive one in the band. That edge is at Γ, from a 2×2×2 mesh. Electrons that spread over more than a quarter of the atoms are the band's, and give no value. Atoms' shares and charges, lengths and harmonic wavenumbers are r²SCAN's. A free energy adds the ideal gas and three modes for each atom that comes or goes, and no other change in the film's vibrations or edges. To see whether the glass itself had relaxed, each full shell's form was undone, with any missing O put back in the best of up to 25 holes. A form one hop away wasn't, and may include such a gain. It's the end of one of the lowest few hops, and others may end lower. In, Ga and Zn count as bonded to O within 2.65, 2.35 and 2.5 Å, and to H within 2.45, 2.2 and 2.25. A bond to O is broken or made if it passes that by 0.15 Å on both sides. Coordinates are in Å from the O, the vacant site, the H or the middle of two H.", "film's_making": "The film is modelled by 8 cubic, periodic and stoichiometric cells of 180 atoms, with no surface and no hydrogen of their own. A learned potential cooled each from a melt, at 10 K/ps from 1,900 to 700 K, at no pressure. r²SCAN relaxed the cells to zero pressure, though a cube keeps a shear stress of about 1 GPa, and aged them: it put a vacancy (neutral, and +2) or a proton at each O, or a hydride beside each metal atom, relaxed, undid that and relaxed again, and kept any form that was over 0.04 eV lower with no O–O or metal–metal bond. A wider search can still find lower ones. A sputtered or ALD film isn't made so, and its structure may differ.", "known_errors": "At 34 sites r²SCAN's search was repeated with twice the effort and another seed. Of their 60 forms, 49 kept their energy within 0.05 eV. Seven came out lower, by up to 0.4 eV (about 30% of r²SCAN's gap), and four higher, by up to 0.75. Forms in five compositions were relaxed again in cells eight times as large, in r²SCAN at the lower cutoff and with no new search. Some bare vacancies then gave their electrons to the band, and fell by 0.4 to 1.5 eV (30% of r²SCAN's gap or more), so the small cell can hold forms that a film wouldn't. They were all three neutral ones whose filled level lay within 0.3 eV of the conduction edge, three of 13 from there to 0.7, and seven of nine at +1 within 0.6, but none of 13 deeper forms. With electrons kept at the defect, 39 levels moved by 0.05 eV (root mean square; 4% of that gap), and 81 formation energies by 0.06, but 20 others, in which more than five atoms move over 0.5 Å, by 0.18 (15%). At the same structures, 16 r²SCAN levels differed in VASP by 0.04 eV, and 40 formation energies by 0.07 (root mean squares; 3 and 5% of the gap). From each method's conduction edge, 29 levels lay on average 0.57 eV higher in r²SCAN than in the RPA with G₀W₀'s edge, and 0.40 higher in HSE06 (19 and 14% of G₀W₀'s gap). DD-PBE0's and HISS's differed from the RPA's by 2 and 5% of it (root mean squares), though their gaps are 17% wider. Those tests were made before starts that rearrange the film were added at −1. With about twice the starts, that form's energy then stayed within 0.05 eV at 11 of 16 sites, fell at two, by up to 0.7 eV (about half of r²SCAN's gap), and rose at three, by up to 0.5. In cells eight times as large, 20 forms with two electrons trapped beside one H were relaxed again too. Five of the nine whose filled level lay over r²SCAN's conduction edge or within 0.3 eV of it gave them to the band, but none of 11 deeper ones. With their electrons kept, their levels moved by 0.05 eV (root mean square; 3% of r²SCAN's gap). ", "lab_check": "We found no measured thermodynamic level or formation energy of this defect in an amorphous film, so those and their trends with composition are unchecked. In crystalline ZnO, r²SCAN makes H on an O site a shallow donor, as is observed. Five of hydrogen's harmonic wavenumbers in crystalline ZnO and In₂O₃ were 5.3% from measured ones in r²SCAN (root mean square, with the stretches' anharmonicity taken out), which just misses our bar of 5%. This defect's two were 8% low and 5% high. HSE06's gap of amorphous InGaZnO₄ is 21% under measured ones, and DD-PBE0's and HISS's are 8 to 9% over.", "cell": {"atoms": "In48 Ga24 O108", "side_Å": 13.19, "film's_density_g/cm³": 6.44}, "site": "cell 3, site 124 (In2Ga), an O that was chosen at random, apart from its cell's others", "that_O_in_the_perfect_film": {"its_metals_(and_how_many_O_each_has)": "Ga at 1.90 Å (6 O), In at 2.03 Å (5 O), In at 2.18 Å (6 O)", "Bader_charge_e": -1.28, "electron's_potential_energy_over_the_mean_at_O_eV": 0.45, "atoms_within_3.5_Å_xyz": "O 0.00 0.00 0.00; Ga 0.28 -0.72 1.73; In -1.14 1.67 -0.16; In 2.06 0.69 -0.19; O 0.85 2.48 -0.71; O 0.68 -2.52 0.87; O 2.22 -0.15 1.67; O -0.12 0.88 2.81; O -1.53 -1.53 2.00; O -1.05 -2.35 -1.63; O -2.33 0.99 -1.81; O 2.81 -1.16 -1.12; In -1.58 -0.72 -2.88; In -1.37 -3.07 0.38; O -2.85 1.31 1.34"}, "cell's_gap_eV": {"r²SCAN": 1.37, "HSE06": 2.39, "DD-PBE0": 3.17, "HISS": 3.37, "HSE06, relaxed": 2.44}, "calculated_static_permittivity_in_the_correction": 14.8, "charges": [{"charge": "+1", "starting_structures": "26", "hydrogen_is": "H on metal", "hydrogen": [{"nearest_O_Å": 2.663, "its_metals": "Ga at 1.83 Å (5 O), In at 1.84 Å (4 O)", "Bader_charge_e": -0.45}], "from_the_chosen_site_Å": 0.34, "film's_change": {"furthest_move": "In by 0.27 Å"}, "atoms_within_3.5_Å_xyz": "H 0.00 0.00 0.00; Ga 0.55 -0.71 1.59; In -0.87 1.59 -0.29; O 1.13 2.26 -0.85; O 0.94 -2.41 0.65; O -1.26 -1.51 1.81; In 2.60 0.74 -0.42; O 0.14 0.90 2.59; O 2.44 -0.13 1.39; O -0.64 -2.13 -1.76; O -2.05 0.96 -1.96; O -2.59 1.31 1.14; In -1.11 -3.04 0.16; In -1.33 -0.68 -3.13", "H's_wavenumbers_cm⁻¹": [1496, 891, 708], "formation_energy_eV": {"r²SCAN": 2.58, "HSE06": 2.54, "DD-PBE0": 2.89, "HISS": 3.15, "HSE06, relaxed": 2.58}, "of_which_the_images'_correction_in_r²SCAN_eV": 0.09, "a_lower_form_one_hop_away": {"hop": "from H on metal to a hydroxyl", "barrier_in_r²SCAN_eV": 0.79, "formation_energy_eV": {"r²SCAN": 2.2, "HSE06": 2.06, "DD-PBE0": 2.43, "HISS": 2.82, "HSE06, relaxed": 2.09}}, "to_add_for_a_free_energy_eV": {"note": "Those two gases can't be in equilibrium together. In H₂, water sets a far lower potential for O, which wasn't calculated."}}, {"charge": "0", "starting_structures": "7, of which 7 gave electrons to the conduction band", "no_form": "r²SCAN found none here, and the hybrids weren't tried."}, {"charge": "−1", "starting_structures": "65, of which 45 gave electrons to the conduction band and 1 trapped their charge elsewhere in the film", "hydrogen_is": "H on metal", "hydrogen": [{"nearest_O_Å": 2.633, "its_metals": "Ga at 1.74 Å (5 O), In at 1.90 Å (4 O)", "Bader_charge_e": -0.49}], "trapped_electrons": {"of_the_highest_filled_level": "In with 4 O has 29% (and gains 0.86 e), In with 5 O has 6% (and gains 0.17 e)", "closest_of_those_metals": "In–In at 3.28 Å, against 3.70 in the perfect film"}, "from_the_chosen_site_Å": 0.32, "film's_change": {"furthest_move": "O by 1.67 Å", "move_over_0.5_Å": "5 O, 3 Ga and 2 In", "bonds_broken": "2 In–O and 3 Ga–O", "bonds_made": "4 In–O and 6 Ga–O"}, "atoms_within_3.5_Å_xyz": "H 0.00 0.00 0.00; Ga 0.44 -0.67 1.54; In -0.80 1.69 -0.35; O 0.89 -2.38 0.70; O 0.16 1.03 2.44; O -1.36 -1.43 1.82; In 2.55 0.82 -0.32; O 1.19 2.41 -0.34; O 2.44 -0.11 1.48; O -0.70 -2.20 -1.73; O -2.13 0.95 -1.86; O -2.51 1.39 1.12; In -1.15 -3.03 0.23; In -1.51 -0.76 -3.01", "H's_wavenumbers_cm⁻¹": [1474, 1010, 691], "trapped_electrons'_Kohn–Sham_level_eV": {"r²SCAN": 0.09, "HSE06": -0.33, "DD-PBE0": -1.02, "HISS": -0.72, "HSE06, relaxed": -0.51}, "formation_energy_eV": {"r²SCAN": 4.76, "HSE06": 4.46, "DD-PBE0": 4.16, "HISS": 4.59, "HSE06, relaxed": 4.4}, "of_which_the_images'_correction_in_r²SCAN_eV": 0.04, "to_add_for_a_free_energy_eV": {"note": "Those two gases can't be in equilibrium together. In H₂, water sets a far lower potential for O, which wasn't calculated."}}], "level_(+1/−1)_from_the_conduction_edge_eV": {"r²SCAN": 1.09, "HSE06": 0.96, "DD-PBE0": 0.64, "HISS": 0.72, "HSE06, relaxed": 0.91}, "that_level_with_the_lower_forms_one_hop_away_eV": {"r²SCAN": 1.28, "HSE06": 1.2, "DD-PBE0": 0.87, "HISS": 0.89, "HSE06, relaxed": 1.15}, "stable_charge_at_the_conduction_edge,_before_any_hop": {"r²SCAN": "+1", "HSE06": "+1", "DD-PBE0": "+1", "HISS": "+1", "HSE06, relaxed": "+1"}, "those_methods_agree_on_it": true, "formation_energy_of_this_site's_vacancy_with_no_H,_before_any_settling_elsewhere,_by_charge_eV": {"+2": {"r²SCAN": 2.64, "HSE06": 2.73, "DD-PBE0": 3.43, "HISS": 3.82, "HSE06, relaxed": 2.78}, "0": {"r²SCAN": 3.31, "HSE06": 3.11, "DD-PBE0": 3.16, "HISS": 3.6, "HSE06, relaxed": 3.11}}, "energy_of_filling_it_from_H₂,_for_each_H,_with_electrons_at_the_conduction_edge_eV": {"from charge 0 to +1": {"r²SCAN": -0.74, "HSE06": -0.57, "DD-PBE0": -0.27, "HISS": -0.45, "HSE06, relaxed": -0.53}, "from charge +2 to +1": {"r²SCAN": -0.06, "HSE06": -0.19, "DD-PBE0": -0.54, "HISS": -0.67, "HSE06, relaxed": -0.2}}, "notes": ["At charge −1, in r²SCAN, the highest filled level lies over the conduction edge or within 0.3 eV of it, so in a larger cell the band may take its electrons.", "At charge −1, the film doesn't go back once the defect is undone, but in r²SCAN stays 0.92 eV over where it began."], "note_on_the_runs": "A run of rough relaxations has up to four, with the time of all and the steps of the longest.", "run_times": ["rough r²SCAN relaxations of a search, in our DFT code, 41 runs (180 atoms): 107 to 3,168 s each on 4 vCPUs (AMD EPYC, Intel Xeon).", "relaxations with a learned potential, and not DFT, 2 runs (180 atoms): 7 to 10 s each on one shared H100.", "r²SCAN relaxation and single point, in our DFT code, 4 runs (180 atoms): 201 to 501 s each on 8 vCPUs (AMD EPYC, Intel Xeon).", "single points in HSE06, DD-PBE0, HISS, with the search for lower states, in our DFT code, 2 runs (180 atoms): 44 to 47 s each on one H100.", "HSE06 relaxation and single point, in our DFT code, 2 runs (180 atoms): 25 to 26 s each on one H100.", "r²SCAN force constants by finite differences, in our DFT code, 3 runs (180 atoms): 198 to 549 s each on 8 vCPUs (AMD EPYC, Intel Xeon).", "the molecule O₂ in each method, in our DFT code (2 atoms): 82 s on one H200.", "the molecule H₂ in each method, in our DFT code (2 atoms): 61 s on one H200.", "rough r²SCAN relaxations of a search, in our DFT code (180 atoms): 47 s on 8 vCPUs (AMD EPYC).", "single points in HSE06, DD-PBE0, HISS, with the search for lower states, in our DFT code (180 atoms): 2,782 s on 16 vCPUs (Intel Xeon).", "HSE06 relaxation and single point, in our DFT code (180 atoms): 962 s on 16 vCPUs (Intel Xeon).", "single points in r²SCAN, HSE06, DD-PBE0, HISS, with the search for lower states, in our DFT code (180 atoms): 8,134 s on 32 vCPUs (Intel Xeon).", "single points in HSE06, with the search for lower states, in our DFT code (180 atoms): 44 s on one H100."]}